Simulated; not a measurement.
{"formula": "Mg7In", "space_group": "I4/mmm", "property": "surface energy and work function", "of": {"face": "(0 0 1)", "terminations": ["2 Mg, with 2 Mg at 2.28 Å and MgIn at 4.50 Å beneath it as cut", "2 Mg, with MgIn at 2.22 Å beneath it as cut"]}, "method": {"name": "r²SCAN on a slab", "program": "dft", "known_error": "In our r²SCAN tests, work functions were 0.2 eV too low on average and up to 0.7 (37 faces of 16 crystals), and five elements' mean surface energies within 21% of measurement; compounds' are untested."}, "notes": ["The surface stress is rough: in our test on one face of a metal, it went from 0.8 to 1.9 N/m with the mesh and the thickness.", "The cut breaks 40.1 Mg–Mg (3.17 to 3.22 Å) bonds per nm², for the two new faces together.", "The slab's two sides differ, so its energy and stress are their means, and any pair of numbers is in the order of the terminations.", "The slab is bare and stoichiometric. A learned potential (PET-OMat) chose its cut and starting positions, from which r²SCAN relaxed it, with its middle held. A reconstruction may have been missed, and no other thickness was tried."], "structure": {"cell": {"a": 4.467, "c": 18.014}, "sites": [["Mg", "2a", 0, 0, 0], ["Mg", "4e", 0, 0, 0.2481], ["Mg", "8g", 0, 0.5, 0.1234], ["In", "2b", 0, 0, 0.5]], "relaxed_in": "r²SCAN", "starting_structure": "a calculated one from the Alexandria database", "slab": {"atoms": 16, "thickness_A": 18.0, "surface_cell": {"a": 4.47, "b": 4.47, "gamma": 90.0}}}, "values": {"mean_surface_energy_J_per_m2": 0.81, "work_function_eV": [3.79, 3.82], "mean_tensile_surface_stress_averaged_over_directions_N_per_m": 0.7, "outer_atoms_move_out_from_slab_middle_A": [{"Mg": -0.04}, {"Mg": -0.05}]}, "ground_state": {"method": "r²SCAN", "program": "dft", "energy_above_hull_meV_per_atom": 10, "magnetic_order": "none"}, "notes_on_the_results": {"notes": ["Another cut of this face gives 0.77 J/m², as the mean of its two sides."]}, "run_times": {"this_property": ["The learned potential PET-OMat, first guess at the structure, which DFT may not use (8 atoms): 8 s on 4 vCPUs (Intel Xeon).", "The learned potential PET-OMat, screening and relaxations of candidate slabs, 3 runs (at most 112 atoms): from 22 s (1 face) to 2.5 min (14 faces) on 16 vCPUs (AMD EPYC), summing to 3.6 min.", "r²SCAN relaxation in a fixed cell, 5 runs (cell with vacuum, 4 steps): from 16 s (16 atoms, 81 k-points) to 56 s (32 atoms, 36 k-points) on 16 vCPUs, summing to 3.0 min.", "r²SCAN single point, 7 runs: from 9 s (16 atoms, 169 k-points, cell with vacuum) to 63 s (32 atoms, 45 k-points, cell with vacuum) on 16 vCPUs, summing to 4.8 min.", "r²SCAN single point, 2 runs (8 atoms): 74 s (1,352 k-points) and 2.0 min (1,170 k-points) on 4 vCPUs (Intel Xeon).", "Together these used 3.3 vCPU-hours.", "These runs were for 5 cuts of its faces together."]}}